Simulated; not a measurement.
{"formula": "Ca2Pd4GeAs3", "space_group": "P-4m2", "property": "orbital make-up of the electronic states", "method": {"name": "r²SCAN, with Löwdin's projections of the states", "program": "our DFT code", "known_error": "In our tests on 61 crystals, our DFT code and VASP agreed within 0.05 eV on a centre and 1 point on a share nine times in ten, but another choice of orbitals often changes a share by 10 to 60% of itself, and typically moves a centre by 0.1 eV, or by 0.3 for an early metal's d and 0.7 for a metal's p."}, "notes": ["Our DFT code projects the states on free atoms' orbitals, made orthogonal by Löwdin's method, and our own script averages over energy, so counts and shares are approximate.", "A shell's centre is the mean energy of the middle 80% of its filled states, over all its element's atoms, and its marks are the means around their 10% and 90% points. Its count includes its share of the bonds, so a formally empty shell has one too.", "Energies are from the Fermi level, and states are counted down to −12 eV, or −17 for Ge 4s, Ge 4p, As 4s and As 4p. A shell may have gaps between its marks, so its centre is a mean and needn't be a level. Weight in a distant band can pull a mark far out, and the centre too.", "Densities of states are of both spins, and are converged to about 5%, except beside narrow peaks and in dips. Those at the Fermi level are averaged over about 0.1 eV, so beside a steep edge they take in its tail.", "The rest of the states lies in shells that aren't named, such as most elements' outer s, or in no orbital, as between the atoms. Most metals' empty p shells aren't projected on, so their neighbours' counts and shares take in part of that weight.", "The empty d shell of Ca is projected on for the shares, and not for the counts.", "The d shell of Ca is wide enough to take in part of the neighbours' states, so its weight at the Fermi level can be too high."], "structure": {"cell": {"a": 4.263, "c": 10.424}, "sites": [["Ca", "2g", 0, 0.5, 0.2435], ["Pd", "1a", 0, 0, 0], ["Pd", "1b", 0.5, 0.5, 0], ["Pd", "2g", 0, 0.5, 0.6314], ["Ge", "1c", 0.5, 0.5, 0.5], ["As", "1d", 0, 0, 0.5], ["As", "2g", 0, 0.5, 0.8651]], "relaxed_in": "r²SCAN", "starting_structure": "a calculated one from the Alexandria database"}, "values": {"filled_shells": {"Pd 4d": {"electrons_per_atom": 9.3, "centre_eV": -3.5, "lower_mark_eV": -5.3, "upper_mark_eV": -1.6}, "Ge 4s": {"electrons_per_atom": 1.6, "centre_eV": -8.36, "lower_mark_eV": -10.6, "upper_mark_eV": -1.5}, "Ge 4p": {"electrons_per_atom": 2.9, "centre_eV": -3.4, "lower_mark_eV": null, "upper_mark_eV": -0.6}, "As 4s": {"electrons_per_atom": 1.7, "centre_eV": -11.48, "lower_mark_eV": -12.4, "upper_mark_eV": -4.9}, "As 4p": {"electrons_per_atom": 3.9, "centre_eV": -3.71, "lower_mark_eV": -5.8, "upper_mark_eV": -0.5}}, "states_at_the_fermi_level_per_eV_per_atom": 0.49, "mean_states_per_eV_per_atom_in_ranges_from_the_fermi_level": {"−1.5 to 0 eV": 0.54, "−0.3 to 0 eV": 0.6, "0 to 0.3 eV": 0.43, "0 to 1.5 eV": 0.34}, "shares_at_the_fermi_level_percent": {"As 4p": 35, "Pd 4d": 32, "Ca 3d": 12, "Ge 4p": 8, "As 4s": 3, "Ge 4s": 2, "the rest": 7}, "states_at_the_fermi_level_per_eV_per_atom_of_its_element": {"Ca 3d": 0.29, "Pd 4d": 0.4, "Ge 4s": 0.12, "Ge 4p": 0.39, "As 4s": 0.054, "As 4p": 0.58}}, "ground_state": {"method": "r²SCAN", "program": "our DFT code", "energy_above_hull_meV_per_atom": 61, "magnetic_order": "none"}, "repeats": [{"of": "the analysis of the shells", "report": ["Where the record gives no value, any figure that this repeat has for it isn't a value either.", "Our own script projected VASP's r²SCAN states of our DFT code's structure on free atoms' orbitals, made orthogonal by Löwdin's method, so counts and shares are approximate.", "Filled states per atom, of the shells that this analysis covers, with their centre, and in brackets their mean energies around the 10% and the 90% mark: Pd 4d, 9.3 electrons at −3.49 eV (−5.27 to −1.56); Ge 4s, 1.6 electrons at −8.33 eV (−10.62 to −1.52); Ge 4p, 2.9 electrons at −3.40 eV (−7.22 to −0.57); As 4s, 1.7 electrons at −11.55 eV (−12.43 to −5.25); As 4p, 3.9 electrons at −3.73 eV (−5.77 to −0.55).", "Energies are from the Fermi level, and states are counted down to −12 eV, or −17 for Ge 4s, Ge 4p, As 4s and As 4p. A shell may have gaps between its marks, and a little weight in a distant band can pull either one far out."]}, {"of": "the analysis of the Fermi level", "report": ["Where the record gives no value, any figure that this repeat has for it isn't a value either.", "Our own script projected VASP's r²SCAN states of our DFT code's structure on free atoms' orbitals, made orthogonal by Löwdin's method, so counts and shares are approximate.", "States at the Fermi level, per eV and per atom of each element: Ca 3d 0.288, Pd 4d 0.400, Ge 4s 0.125, Ge 4p 0.387, As 4s 0.052 and As 4p 0.570. So the states there are 12% Ca 3d, 33% Pd 4d, 3% Ge 4s, 8% Ge 4p, 3% As 4s, 35% As 4p and 7% in other orbitals. The d shell of Ca is wide enough to take in part of its neighbours' states, so its share can be too high.", "All the states, of both spins, per eV and atom: 0.492 at the Fermi level. Below it they average 0.605 over 0.3 eV and 0.545 over 1.5 eV, and above it 0.426 and 0.339.", "Within 1.5 eV of the Fermi level, and averaged over about 0.1 eV, that density is highest (0.65) at −0.60 eV. It is lowest (0.27) at the upper end of that range."]}], "notes_on_the_results": {"notes": ["Part of Ge 4p lies far down, among the s bands, which pull its lower mark down to −7.3 eV, so that isn't given as a value.", "Within 1.5 eV of the Fermi level the density of states, per eV and atom and averaged over about 0.1 eV, is highest (0.65) at −0.60 eV. Within 1.5 eV of the Fermi level it is lowest (0.27) at the upper end of that range."]}, "run_times": {"this_property": ["Our DFT code, r²SCAN single point with density of states, 2 runs (10 atoms, 256 k-points, 1,792-point k-mesh for the density of states): 31 to 36 s each on 16 vCPUs (AMD EPYC).", "Of these, the runs added for the analysis of the shells (methods run: r²SCAN) used 9.6 vCPU-minutes.", "Of these, the runs added for the analysis of the Fermi level (methods run: r²SCAN) used 8.3 vCPU-minutes.", "A calculation may also rest on runs that weren't added for it."]}}